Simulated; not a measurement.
{"material": "amorphous Sb₁₉Ge₁₂Se₄₁Te₂₈", "nominal_atomic_percent": {"Ge": 12.0, "Sb": 19.0, "Se": 41.0, "Te": 28.0}, "how_its_cells_were_made": "A learned potential (a NEP) cooled 6 melts of about 100 atoms (starting temperature 1200 K) at 0.7 K/ps, under 0.3 GPa, and another, PET-MAD, annealed them. VASP, in r²SCAN+rVV10 without spin, then relaxed each glass's atoms and volume at 0 K. The melts were cooled under a load, which was chosen to bring six trial glasses near their measured densities. So fast a quench leaves more disorder than a real glass has, and the composition may really crystallise or unmix.", "cell": "Number 3 of 6. One cell's values scatter about the glass's.", "atoms_in_the_cell": {"Ge": 12, "Sb": 18, "Se": 40, "Te": 27}, "structure": {"method": "A learned potential's quench, last relaxed in r²SCAN+rVV10 by our DFT code.", "cubic_cell_side_angstrom": 14.638, "positions_angstrom": {"Ge": [[9.03, 3.09, 6.05], [0.94, 9.87, 10.26], [2.34, 11.78, 4.51], [7.53, 1.94, 2.87], [8.07, 12.77, 10.73], [10.81, 2.21, 1.57], [1.26, 4.57, 6.49], [14.51, 13.33, 3.56], [1.99, 7.53, 11.98], [9.89, 8.49, 1.27], [11.95, 0.87, 4.83], [12.99, 3.76, 14.09]], "Sb": [[12.91, 10.18, 0.55], [14.29, 13.02, 8.99], [9.78, 9.22, 12.43], [1.54, 4.87, 14.17], [5.23, 2.81, 5.94], [3.9, 1.48, 1.81], [4.19, 7.07, 7.68], [11.04, 14.36, 11.7], [5.59, 0.56, 11.76], [1.18, 13.04, 0.08], [10.95, 9.49, 9.02], [11.45, 7.51, 4.04], [2.8, 1.68, 9.17], [13.7, 10.07, 5.98], [5.42, 11.69, 2.9], [7.9, 6.56, 8.05], [12.38, 2.74, 8.11], [6.36, 10.32, 8.05]], "Se": [[6.76, 14.38, 9.59], [1.61, 10.44, 8.06], [8.51, 7.73, 14.17], [12.02, 7.4, 1.46], [12.15, 13.47, 3.59], [5.92, 7.19, 9.64], [9.27, 0.48, 2.11], [7.14, 10.57, 10.52], [4.76, 2.68, 10.52], [7.25, 3.09, 7.64], [14.52, 4.03, 12.31], [6.24, 2.59, 0.97], [13.71, 1.21, 6.43], [8.39, 13.43, 12.95], [8.95, 7.89, 3.34], [3.98, 13.42, 4.12], [3.09, 5.54, 11.47], [3.36, 4.51, 7.73], [13.24, 0.4, 10.24], [0.74, 11.23, 2.76], [14.49, 4.26, 8.43], [0.86, 13.23, 5.73], [10.21, 12.8, 9.78], [14.26, 4.4, 1.33], [11.78, 10.06, 4.22], [3.29, 2.01, 13.88], [11.01, 4.89, 13.47], [5.81, 13.3, 0.9], [2.91, 9.74, 11.6], [12.21, 1.49, 14.44], [0.33, 7.59, 10.28], [10.39, 10.8, 0.83], [6.32, 0.76, 4.47], [1.14, 7.5, 14.2], [4.11, 0.75, 7.14], [12.11, 2.79, 3.49], [13.32, 12.72, 14.28], [8.26, 3.95, 3.92], [13.85, 11.33, 10.92], [6.1, 6.77, 6.0]], "Te": [[12.15, 12.01, 7.28], [5.99, 11.43, 13.76], [7.07, 12.78, 6.81], [3.64, 12.08, 8.18], [1.36, 0.65, 12.81], [7.99, 2.08, 12.78], [5.95, 5.68, 1.61], [4.12, 9.57, 14.58], [5.62, 8.42, 2.02], [0.75, 0.54, 1.93], [0.79, 6.9, 5.42], [9.99, 7.11, 10.49], [7.52, 4.79, 12.05], [2.76, 13.7, 10.57], [9.79, 2.06, 10.67], [1.29, 2.67, 4.69], [9.78, 4.54, 1.03], [3.18, 4.0, 3.01], [7.84, 11.67, 4.42], [5.24, 5.48, 13.43], [3.05, 7.64, 3.73], [9.83, 0.64, 6.29], [12.82, 7.93, 7.61], [8.91, 9.1, 7.03], [10.91, 4.76, 6.69], [3.75, 9.75, 5.36], [12.49, 8.62, 12.85]]}}, "density": {"method": "The volume that VASP's r²SCAN+rVV10 gave after the learned potential's quench.", "known_error": "It was about 4% under the measured density in 32 chalcogenide glasses and films.", "g_per_cm3": 5.12}, "thermal_conductivity": {"method": "Calculated by the harmonic theory of Allen and Feldman, in r²SCAN+rVV10 without spin, by our plane-wave PAW DFT code. That relaxed the cell's atoms again at its volume, to 0.003 eV/Å, and found its force constants by perturbation theory, at 300 eV and Γ. They were interpolated to 4×4×4 wavevectors, with the long-ranged forces of the Born charges. A mode's diffusivity sums its couplings to the others by the heat flux, and we gave that sum's delta function a Gaussian's standard deviation of 0.33 meV, which is four spacings of the lower half of the modes. The modes have Bose–Einstein statistics, and the structure is frozen at every temperature. Anharmonicity, the long free paths of sound waves, any electrons' heat and a film's interfaces are left out.", "known_error": "It usually reads low, and it failed its check on changes. For about 35 chalcogenide glasses and films at room temperature, it gave a median of about 0.75 of the measured value, and 0.6 to 1.15 for eight in ten. Most bulk selenides read about 0.7, as did Ge₂Sb₂Te₅, the best-measured film, while one laboratory's films and two Te-rich glasses mostly read high. It followed the changes among bulk Ge–Ga–Se glasses, but among like tellurides it did worse than assuming none. Other temperatures are unchecked, and many such glasses soften or crystallise below 600 K.", "at_300_k_w_per_m_k": 0.138, "along_x_y_and_z_at_300_k_w_per_m_k": [0.149, 0.126, 0.14], "by_temperature_w_per_m_k": {"100 K": 0.129, "150 K": 0.134, "200 K": 0.137, "250 K": 0.138, "300 K": 0.138, "400 K": 0.139, "500 K": 0.139, "600 K": 0.139}}, "dielectric_response": {"method": "Perturbation theory in r²SCAN+rVV10 by our DFT code, on one shifted k-point, with the ions' part from the harmonic modes at Γ. One soft mode can dominate that part in a cell.", "known_error": "These weren't checked against measurements, and defect levels in a quenched cell's gap can inflate them. In 99 chalcogenide cells the electronic constant was a median 6% above that of a method in VASP, and the static one 9%. In this cell, the program warned that the k-points may be too few for this response.", "electronic_dielectric_constant": 10.8, "static_dielectric_constant": 21.5, "mean_born_charges_e": {"Ge": 2.43, "Sb": 2.94, "Se": -1.72, "Te": -0.49}}, "run_times": ["r²SCAN+rVV10 relaxation, perturbation theory with a field and Allen–Feldman sums in our DFT code (97 atoms): 1,025 s on 16 vCPUs (AMD EPYC)."]}